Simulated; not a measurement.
{"formula": "Ni2Ir", "space_group": "Cm", "property": "magnetic ground state among collinear orders", "method": {"name": "r²SCAN", "program": "dft", "known_error": "On metals of V to Ni other than oxides and halides in our tests, it told rightly whether a magnet has a net moment or is an antiferromagnet in 82 of 96, made strong magnets' net moments 14% too large on average, and gave moments to 13 of 22 that have no magnetic order. Its competing phases and elements may have used any of our builds. Put on one zero, their energies agreed within 0.13 meV per atom in nine of ten, but about one magnetic run in fifty ended in another state."}, "notes": ["The moments are spins alone, and a site's is that within a sphere whose radius is about 0.4 of its atom's shortest bond.", "A label such as Ni1 counts that element's sites, in the structure's order.", "The values with spin–orbit coupling rest on a further run, with no atom moved and the spins started along c. All the others leave it out.", "Moments that are too large can reverse the polarisation's sign, as they do in iron.", "In our tests r²SCAN made most magnetic metals' net moments too large, a few by over half. A weak moment can be several times too large, and even a large one may not be real."], "caution": "Some of these results are doubtful; see the notes after them.", "values": {"magnetic_order": "ferromagnetic", "kind_of_order_is_decided_in_this_method": true, "net_moment_μB_per_formula_unit": 2.27, "magnetisation_T": 0.73, "site_moments_μB": {"Ni1": 0.93, "Ni2": 0.74, "Ni3": 0.95, "Ni4": 0.94, "Ir1": 0.61, "Ir2": 0.61}, "spin_polarisation_at_fermi_level_percent": -59, "with_spin_orbit": {"sizes_of_spin_moments_μB": {"Ni": {"from": 0.71, "to": 0.92}, "Ir": 0.56}, "net_spin_moment_μB_per_formula_unit": 2.16}, "without_it_on_the_same_k_points": {"sizes_of_spin_moments_μB": {"Ni": {"from": 0.73, "to": 0.95}, "Ir": 0.62}, "net_spin_moment_μB_per_formula_unit": 2.27}, "list_of_orders": [{"order": "parallel spins", "energy_meV_per_magnetic_atom": 0}, {"order": "spins opposed in none of the Ni1–Ni2 pairs at 2.52 Å, all of the Ir1–Ni3 pairs at 2.51 Å, all of the Ni2–Ni4 pairs at 2.52 Å, none of the Ni2–Ni3 pairs at 2.54 Å, all of the Ni3–Ni4 pairs at 2.55 Å and none of the Ir1–Ni1 pairs at 2.59 Å (0.2 to 0.5 μB on Ir)", "energy_meV_per_magnetic_atom": 32}, {"order": "spins opposed in none of the Ni1–Ni2 pairs at 2.52 Å, none of the Ir1–Ni3 pairs at 2.51 Å, none of the Ni2–Ni4 pairs at 2.52 Å, none of the Ni2–Ni3 pairs at 2.54 Å, none of the Ni3–Ni4 pairs at 2.55 Å and all of the Ir1–Ni1 pairs at 2.59 Å (0.7 μB on Ni and 0.3 μB on Ir)", "energy_meV_per_magnetic_atom": 33}, {"order": "spins opposed in all of the Ni1–Ni2 pairs at 2.52 Å, none of the Ir1–Ni3 pairs at 2.51 Å, none of the Ni2–Ni4 pairs at 2.52 Å, none of the Ni2–Ni3 pairs at 2.54 Å, none of the Ni3–Ni4 pairs at 2.55 Å and none of the Ir1–Ni1 pairs at 2.59 Å (0.6 to 0.8 μB on Ni and 0.5 μB on only half of the Ir)", "energy_meV_per_magnetic_atom": 36}]}, "structure": {"cell": {"a": 9.392, "b": 2.632, "c": 6.056, "beta": 104.7}, "sites": [["Ni", "2a", 0, 0, 0], ["Ni", "2a", 0.0542, 0, 0.6141], ["Ni", "2a", 0.3353, 0, 0.6705], ["Ni", "2a", 0.6674, 0, 0.3463], ["Ir", "2a", 0.3896, 0, 0.2846], ["Ir", "2a", 0.7194, 0, 0.9409]], "relaxed_in": "r²SCAN", "starting_structure": "a calculated one from the Alexandria database"}, "ground_state": {"method": "r²SCAN", "program": "dft", "energy_above_hull_meV_per_atom": 61}, "notes_on_the_results": {"notes": ["By their coarse meshes of k-points, the list's energies can be several meV off.", "The polarisation is averaged over about 0.1 eV, and is negative since it favours the minority spin.", "Another structure of this formula, one from Alexandria in space group Cmcm, lies 14 meV per atom below the crystal.", "This is the lowest state found from 48 collinear starts. The list's distances and energies, per Ni or Ir atom, are from rougher runs with fewer k-points, on the structure relaxed from parallel spins. With the two compared states relaxed and with the full k-points, the best other state lies 30 meV per Ni or Ir atom higher. The list leaves out further states, from +39 up."]}}